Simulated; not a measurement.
{"formula": "Ba2SrWO6", "space_group": "C2/m", "property": "point defect", "of": {"defect": "K on Ba's site"}, "method": {"name": "r²SCAN supercell at one k-point, searched from several starting structures in PBEsol, relaxed in VASP, given its energies by single points in our DFT code, corrected for its size, and set against HSE06's band edges", "program": "VASP 6.6.1 for the supercells' structures, with our DFT code for their energies, our DFT code for the band edges and the permittivity, and pydefect 0.10.1 for the correction", "known_error": "Twenty-four acceptors' levels were 0.26 eV from measured ones on average, and mostly too deep, and localised holes were up to 0.8 eV too deep; formation energies were 0.5 eV off for Schottky and Frenkel pairs, nearly all in halides, and a like calculation of neutral oxygen vacancies was 0.8 eV off. All those tests but the oxygen vacancies' had VASP's energies for the supercells, and not our DFT code's. The cells weren't relaxed again in our DFT code, which would usually change the energies only slightly. A capture's relaxation and emission peak are more sensitive to that."}, "notes": ["Charges from +1 to −1 were calculated, in a supercell of 60 atoms whose images lie 10.4 Å apart. There, at one mean-value k-point, away from Γ, VASP relaxed nine defect structures with PBEsol, and then, with r²SCAN, the best at each charge that the defect held. A relaxation stops, often at its first step in the second functional, once it is predicted to gain under 4 meV more in the first or 8 meV in the second, and that gain is counted. One that runs out of steps may have up to 50 meV left. The size correction (after Kumagai and Oba) uses a static permittivity of 19 to 31 by axis.", "The remaining notes are on the crystal's structure and ground state.", "In a wide-gap oxide of Ti, V, Nb, Ta, Mo or W, the gap in r²SCAN is typically 0 to 15% below the measured edge of absorption, by our tests."], "caution": "Some of these results are doubtful; see the notes after them.", "values": {"host_band_gap_eV": 4.3, "stable_charges": [1, 0, -1], "transition_levels": [{"charges": "+1/0", "above_valence_band_eV": null, "below_conduction_band_eV": null}, {"charges": "0/-1", "above_valence_band_eV": 1.08, "below_conduction_band_eV": 3.22, "kind": "hole localised at the defect"}], "formation_energy_with_fermi_level_at_valence_band_top_eV": {"+1": null, "0": 1.07, "-1": 2.15}, "formation_energy_with_fermi_level_in_mid_gap_eV": 0.0, "growth_for_these_energies": {"favours_the_defect": "most", "chemical_potentials_from_elements_at_0_K_eV": {"K": -1.78, "Ba": -4.91}, "in_equilibrium_with": ["O₂ gas at 1000 K and 1 bar", "solid Sr₃WO₆ from the Materials Project", "solid K₂WO₄ from the Materials Project", "solid K₄WO₅ from the Materials Project"]}, "unpaired_electrons": {"+1": null, "0": 1, "-1": 0}, "capture_of_a_carrier": {"charge_before": 0, "captures": "electron", "zero_phonon_line_eV": 3.22, "relaxation_energy_eV": 1.5, "mean_phonon_energy_meV": 50, "huang_rhys_factor": 30.3, "classical_barrier_to_nonradiative_capture_eV": 0.49, "emission_peak_if_radiative_eV": 1.72, "emission_width_at_300_K_eV": 0.74}}, "structure": {"cell": {"a": 10.444, "b": 6.036, "c": 6.138, "beta": 125.03}, "sites": [["Ba", "4i", 0.2477, 0, 0.7409], ["Sr", "2a", 0, 0, 0], ["W", "2d", 0, 0.5, 0.5], ["O", "4i", 0.2815, 0, 0.2089], ["O", "8j", 0.0404, 0.2749, 0.3233]], "relaxed_in": "r²SCAN", "starting_structure": "a calculated one from the Materials Project"}, "ground_state": {"method": "r²SCAN", "program": "our DFT code", "energy_above_hull_meV_per_atom": 0, "magnetic_order": "none"}, "notes_on_the_results": {"notes": ["Aligned by the mean electrostatic potential, HSE06's valence-band top lies 0.72 eV below r²SCAN's, and its conduction-band bottom 0.35 eV above r²SCAN's, whose gap is 3.23 eV with the supercell's settings. These values leave out spin–orbit coupling, which narrows the ground state's gap by 0.02 eV. Unless it is said below, a deep level stays put while those edges move, so its depth changes by that edge's shift.", "The formation energies and levels are from single points in our DFT code with r²SCAN, at the same k-point, on the structures that VASP relaxed: the perfect cell's and the defect's at charges of +1, 0 and −1, and also as the trapped hole distorts it. The elements' energies are our DFT code's too, as the chemical potentials are. The structures, the spins, the orbitals that decide which states count and the relaxation that follows a capture are VASP's. So are r²SCAN's own gap and band edges above, and the energy by which the perfect crystal traps a carrier, which therefore compares only roughly with the energies here.", "The level (+1/0) isn't settled, since if the localised hole comes out too deep, it comes out too near the valence band. At the level (0/−1) the hole is localised on a pair of O that were 2.70 Å apart. Its energy is taken from the orbital that it empties, in the distorted cell with that orbital filled, since r²SCAN would spread it out, and moves with the valence-band top from r²SCAN to HSE06.", "At a charge of −1, it has 9 O at 2.78 to 3.29 Å, where Ba had 9 O at 2.69 to 3.26 Å. At a charge of +1, it has 10 O at 2.65 to 3.36 Å, where Ba had 9 O at 2.69 to 3.26 Å (of which 1 O is now 3.28 Å away), and lies 0.3 Å off the site, and one O atom has moved 0.9 Å towards the defect's site, and two O have formed a bond of 1.50 Å. At a charge of 0 the defect has the localised hole. It is shared by two O, which close from 2.70 to 2.28 Å and hold 51% and 39% of its orbital.", "At a charge of 0 the defect can capture an electron from the conduction-band bottom, which frees 3.22 eV. The atoms then move, by 5.6 amu^½ Å in mass-weighted distance, and give 1.50 eV to phonons, so the emission peaks at 1.72 eV. Of that relaxation, 0.36 eV is the correction for the cell's size, mostly for the ions' polarisation beyond it. The motion and its forces are only those within the cell. By the forces that set off that motion, the phonons' mean energy is 50 meV, and so the Huang–Rhys factor is 30. That makes the band 0.64 eV wide at half its height in the cold, and 0.74 eV at 300 K. The two states' parabolas cross 0.49 eV up, which is the classical barrier to capture without light. Any error in HSE06's gap passes into these energies. Stiff modes rule the phonons' mean energy, so the Huang–Rhys factor is a lower bound. The electron is taken from its band's edge, though by this method it first traps itself in this crystal, by 0.21 eV, which would lower the zero-phonon line by as much. In our tests in GaN, this method's emission peaks were 0.15 to 0.9 eV too low.", "By this method a hole also traps itself in the perfect crystal, by 0.81 eV, so no more than the rest of its depth binds it to the defect.", "O₂ is taken as no richer than at 1000 K and 1 bar, and all else is at 0 K. With the Fermi level less than 2.15 eV below the conduction-band bottom its energy is below zero, so it would form until it had pushed the Fermi level back.", "The charge 0 is stable by only 0.13 eV, which is within this method's error, so it may not be stable at all. This K has no valence electron left to give once the defect's charge is −1, so at +1 the further holes are on the host's atoms. Only the nearest neighbours are listed, so longer bonds may be left out. In such a compound of W, HSE06's gap may be too wide as well as too narrow, and the levels' depths err with it. The edges' error also passes into the formation energies of charged states, and of those with a shallow or localised carrier.", "With two or more holes, this defect may have a lower structure than the search found, since two O atoms can then bond, and not every pair was tried. So the values that this is likeliest to change aren't given, and the others are for the structures that were found."]}, "run_times": {"this_property": ["Our DFT code, r²SCAN single point (10 atoms, 4×4×4 k-mesh): 9 s on 4 vCPUs (AMD EPYC).", "Our DFT code, HSE06 single point with band energies (10 atoms, 3×3×3 k-mesh, bands at 5 k-points): 32 s on 16 vCPUs (AMD EPYC).", "Our DFT code, r²SCAN single point with band energies (10 atoms, 5×5×5 k-mesh, bands at 4 k-points): 13 s on 4 vCPUs (AMD EPYC).", "Our DFT code, r²SCAN DFPT Γ-point phonons, permittivity and Born charges with their ground state (10 atoms, 4×4×4 k-mesh, further k-points of its own for the field's response): 24 s on 16 vCPUs (AMD EPYC).", "pydefect, finite-size charge corrections, 20 runs: 2 to 4 s each on 4 vCPUs, summing to 42 s.", "Our DFT code, r²SCAN single point, 5 runs (60 atoms, 1 k-point): from 16 s (charged cell) to 47 s on 4 vCPUs (Intel Xeon), summing to 2.1 min.", "Our DFT code, r²SCAN single point with band energies (10 atoms, 5×5×5 k-mesh, bands at 16 k-points): 25 s on 4 vCPUs (Intel Xeon).", "Its runs, timed or not, include those on the perfect crystal, and any on an element, but not those behind its hull of competing phases."]}}